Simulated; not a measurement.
{"formula": "Ba2CuZnO4", "space_group": "P4/mmm", "property": "dielectric response", "method": {"name": "r²SCAN finite displacements for the vibrations and the Born charges, by forces and Berry phases, and HSE06 perturbation theory for the electronic permittivity, at 0 K, in its magnetic order", "program": "dft", "known_error": "In our tests of this method on magnetic insulators in which HSE06 gave a value, most of them with a U, the electronic permittivity was typically 5% from the measured one (12 crystals, whose mean errors reached 10%), and the static one typically 7% (15, many measured at room temperature, whose mean errors reached 21%)."}, "notes": ["Perturbation theory here doesn't take r²SCAN with spin, so the electronic permittivity is HSE06's, on the same structure.", "The indices and the reflectance, at normal incidence, hold well below the gap and above the vibrations, and the polarisability is by Clausius and Mossotti's relation. A single permittivity is a mean over directions, and the single index and the reflectance follow from the mean electronic permittivity. The principal indices are listed lowest first, and the birefringence is their spread.", "Tensors have x along a and y in the plane of a and b, and a Born tensor is that of the atom at its site's listed position, with a row for each direction of the field. An element's sites are numbered in the structure's order.", "The listed frequencies are harmonic, at Γ and transverse, with each degenerate set given once. Stability away from Γ wasn't calculated.", "The remaining notes are on the crystal's structure and ground state.", "r²SCAN can choose the wrong magnetic order, or give one to a crystal that really has none."], "caution": "Some of these results are doubtful; see the notes after them.", "structure": {"cell": {"a": 3.884, "c": 9.271}, "sites": [["Ba", "2g", 0, 0, 0.2036], ["Cu", "1c", 0.5, 0.5, 0], ["Zn", "1d", 0.5, 0.5, 0.5], ["O", "2f", 0, 0.5, 0], ["O", "2h", 0.5, 0.5, 0.3117]], "relaxed_in": "r²SCAN", "starting_structure": "a calculated one from the Alexandria database"}, "values": {"static_permittivity": 11.0, "electronic_permittivity": 3.93, "ionic_permittivity": 7.1, "refractive_index": 1.98, "principal_refractive_indices": [1.966, 1.992, 1.992], "birefringence": 0.026, "reflectance_below_the_gap": 0.109, "electronic_polarisability_Å3_per_formula_unit": 16.5, "static_permittivity_tensor": [[12.4, 0, 0], [0, 12.4, 0], [0, 0, 8.32]], "electronic_permittivity_tensor": [[3.97, 0, 0], [0, 3.97, 0], [0, 0, 3.86]], "born_charges_e": [{"site": "Ba", "mean": 2.68, "tensor": [[2.69, 0, 0], [0, 2.69, 0], [0, 0, 2.66]]}, {"site": "Cu", "mean": 1.9, "tensor": [[2.54, 0, 0], [0, 2.54, 0], [0, 0, 0.62]]}, {"site": "Zn", "mean": 1.05, "tensor": [[0.35, 0, 0], [0, 0.35, 0], [0, 0, 2.45]]}, {"site": "O1", "mean": -2.28, "tensor": [[-3.06, 0, 0], [0, -2.01, 0], [0, 0, -1.77]]}, {"site": "O2", "mean": -1.87, "tensor": [[-1.6, 0, 0], [0, -1.6, 0], [0, 0, -2.43]]}], "infrared_active_frequencies_cm-1": [85, 115, 145, 155, 221, 333, 368, 553, 772], "permittivity_that_each_adds": [1.77, 0.55, 1.17, 0.32, 1.49, 0.78, 0.48, 0.4, 0.13], "other_optical_frequencies_cm-1": [72, 129, 163, 232, 667], "highest_polar_longitudinal_frequency_cm-1": 814}, "ground_state": {"method": "r²SCAN", "program": "dft", "energy_above_hull_meV_per_atom": 81, "magnetic_order": "antiferromagnetic"}, "notes_on_the_results": {"notes": ["Of the 7.10 that the ions add to the mean permittivity, 1.77 comes from the vibration at 85 cm⁻¹ (kinetic energy 66% Zn, 16% O and 13% Ba), 1.49 from that at 221 cm⁻¹ (79% O and 20% Zn) and 1.17 from that at 145 cm⁻¹ (54% Cu, 27% Ba and 18% O). The polar vibrations' mean frequency, weighted by what each adds and taken over inverse squares, is 134 cm⁻¹.", "The lowest optical vibration's kinetic energy is 86% Ba and 14% O, and the highest one's 68% O and 32% Zn.", "Where the gap without exact exchange is narrow or closed, as it is here, HSE06's electronic permittivity can be far off.", "Whether it has a gap depends on its magnetic state, since it is a metal in at least one other that was tried.", "The structure's symmetry forbids piezoelectricity.", "For comparison, the crystal was relaxed again and calculated wholly in PBEsol, with a U of 7 eV on Cu. Its volume there is 1.9% smaller. Its gap on the k-mesh is then 0.73 eV. That gives a mean electronic permittivity of 5.44 and a static one of 13.5, with the lowest vibration at 72 cm⁻¹. That relaxation, and any run in PBEsol with phonons or Berry phases, count in this record's times, but not in its values.", "The remaining notes are on the crystal's structure and ground state.", "Without a U, the gap in r²SCAN of a compound with moments on an open d shell can be several times too narrow."]}, "run_times": {"this_property": ["r²SCAN finite-difference Γ-point phonons with their ground state (16 atoms, 100 k-points, spin-polarised): 2.7 min on 16 vCPUs (Intel Xeon).", "r²SCAN single point with Berry-phase polarisation, 13 runs (16 atoms, 7×7×7 k-mesh, spin-polarised): 25 s to 1.8 min each on 16 vCPUs (Intel Xeon), summing to 12 min.", "HSE06 single point (16 atoms, 32 k-points, spin-polarised): 34 s on 16 vCPUs (Intel Xeon).", "HSE06 DFPT permittivity and Born charges with their ground state (16 atoms, 32 k-points, further k-points of its own for the field's response, spin-polarised): 3.8 min on 32 vCPUs (Intel Xeon).", "PBEsol+U single point, 6 runs (16 atoms, spin-polarised): from 7 s (25 k-points, light settings) to 25 s (200 k-points) on 4 vCPUs (Intel Xeon), summing to 84 s.", "PBEsol+U search for the lowest filling of the orbitals, 2 runs (16 atoms, 9 k-points, spin-polarised, light settings): 6 to 9 s each on 4 vCPUs (Intel Xeon).", "PBEsol+U relaxation (16 atoms, 64 k-points, spin-polarised, 6 steps): 12 s on 16 vCPUs (Intel Xeon).", "PBEsol+U single point with band energies, 2 runs (16 atoms, 147 k-points, spin-polarised): 18 s (bands at 60 k-points) and 19 s (bands at 43 k-points) on 16 vCPUs (Intel Xeon).", "PBEsol+U single point with band energies (16 atoms, 147 k-points, bands at 10 k-points, spin-polarised): 26 s on 4 vCPUs (Intel Xeon).", "PBEsol+U DFPT Γ-point phonons, permittivity and Born charges with their ground state (16 atoms, 75 k-points, further k-points of its own for the field's response, spin-polarised): 2.8 min on 16 vCPUs (Intel Xeon).", "Together these used 7.1 vCPU-hours."]}}